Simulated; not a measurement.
{"formula": "Sc2Ni2Al", "space_group": "C2/c", "property": "orbital make-up of the electronic states", "method": {"name": "r²SCAN, with Löwdin's projections of the states", "program": "our DFT code", "known_error": "In our tests on 61 crystals, our DFT code and VASP agreed within 0.05 eV on a centre and 1 point on a share nine times in ten, but another choice of orbitals often changes a share by 10 to 60% of itself, and typically moves a centre by 0.1 eV, or by 0.3 for an early metal's d and 0.7 for a metal's p."}, "notes": ["Our DFT code projects the states on free atoms' orbitals, made orthogonal by Löwdin's method, and our own script averages over energy, so counts and shares are approximate.", "A shell's centre is the mean energy of the middle 80% of its filled states, over all its element's atoms, and its marks are the means around their 10% and 90% points. Its count includes its share of the bonds, so a formally empty shell has one too.", "Energies are from the Fermi level, and states are counted down to −12 eV, or −17 for Sc 3d and Al 3p. A shell may have gaps between its marks, so its centre is a mean and needn't be a level. Weight in a distant band can pull a mark far out, and the centre too.", "Densities of states are of both spins, and are converged to about 5%, except beside narrow peaks and in dips. Those at the Fermi level are averaged over about 0.1 eV, so beside a steep edge they take in its tail.", "The rest of the states lies in shells that aren't named, such as most elements' outer s, or in no orbital, as between the atoms. Most metals' empty p shells aren't projected on, so their neighbours' counts and shares take in part of that weight.", "The d shell of Sc is wide enough to take in part of the neighbours' states, so its weight in the filled states and at the Fermi level can be too high."], "caution": "The crystal's structure or ground state is in some doubt; see the notes after the results.", "structure": {"cell": {"a": 8.921, "b": 5.015, "c": 7.412, "beta": 104.69}, "sites": [["Sc", "8f", 0.1487, 0.1594, 0.1475], ["Ni", "8f", 0.1339, 0.3575, 0.5009], ["Al", "4e", 0, 0.6587, 0.25]], "relaxed_in": "r²SCAN", "starting_structure": "a calculated one from the Alexandria database"}, "values": {"filled_shells": {"Sc 3d": {"electrons_per_atom": 1.8, "centre_eV": -2.0, "lower_mark_eV": -4.3, "upper_mark_eV": -0.2}, "Ni 3d": {"electrons_per_atom": 8.9, "centre_eV": -2.22, "lower_mark_eV": -3.2, "upper_mark_eV": -1.2}, "Al 3p": {"electrons_per_atom": 2.7, "centre_eV": -2.75, "lower_mark_eV": -5.0, "upper_mark_eV": -0.4}}, "states_at_the_fermi_level_per_eV_per_atom": 0.67, "mean_states_per_eV_per_atom_in_ranges_from_the_fermi_level": {"−1.5 to 0 eV": 0.77, "−0.3 to 0 eV": 0.7, "0 to 0.3 eV": 0.6, "0 to 1.5 eV": 0.88}, "shares_at_the_fermi_level_percent": {"Sc 3d": 46, "Ni 3d": 22, "Al 3p": 18, "the rest": 15}, "states_at_the_fermi_level_per_eV_per_atom_of_its_element": {"Sc 3d": 0.77, "Ni 3d": 0.36, "Al 3p": 0.59}}, "ground_state": {"method": "r²SCAN", "program": "our DFT code", "energy_above_hull_meV_per_atom": 9, "magnetic_order": "none"}, "notes_on_the_results": {"notes": ["Within 1.5 eV of the Fermi level the density of states, per eV and atom and averaged over about 0.1 eV, is highest (1.63) at −1.45 eV. Within 1.5 eV of the Fermi level it is lowest (0.56) at −0.75 eV.", "The remaining notes are on the crystal's structure and ground state.", "The crystal lies 9 meV per atom above another structure of this formula, one built by analogy with a form of Lu₂Ni₂Al, in space group Immm."]}, "run_times": {"this_property": ["Our DFT code, r²SCAN single point with density of states (10 atoms, 320 k-points, 2,025-point k-mesh for the density of states): 36 s on 16 vCPUs (AMD EPYC)."]}}